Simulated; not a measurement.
{"formula": "V2Se9", "space_group": "C2/c", "property": "a calculation that gave no result", "of": {"calculation": "the electrons' response", "settings": {"functional": "hse06"}}, "method": {"name": "the electrons' response in HSE06, for the crystal as relaxed in r²SCAN+rVV10", "program": "dft"}, "notes": ["The remaining notes are on the crystal's structure and ground state.", "Without a U, the gap in r²SCAN+rVV10 of a compound with moments on an open d shell can be several times too narrow.", "r²SCAN+rVV10 can choose the wrong magnetic order, or give one to a crystal that really has none."], "structure": {"cell": {"a": 10.705, "b": 12.461, "c": 8.145, "beta": 94.73}, "sites": [["V", "8f", 0.1261, 0.2328, 0.4117], ["Se", "4e", 0, 0.0852, 0.25], ["Se", "8f", 0.0599, 0.1512, 0.9608], ["Se", "8f", 0.1011, 0.3108, 0.1093], ["Se", "8f", 0.1658, 0.341, 0.6761], ["Se", "8f", 0.2396, 0.4139, 0.4441]], "relaxed_in": "r²SCAN+rVV10", "starting_structure": "a calculated one from the Materials Project"}, "ground_state": {"method": "r²SCAN+rVV10", "program": "dft", "energy_above_hull_meV_per_atom": 0, "magnetic_order": "antiferromagnetic"}, "notes_on_the_results": {"notes": ["It was stopped before it finished."]}, "run_times": {"this_calculation": ["HSE06 single point, unfinished (44 atoms, 12 k-points, spin-polarised): 5.0 h on 16 vCPUs (AMD EPYC)."]}}